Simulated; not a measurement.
{"formula": "TaNb2Ga", "space_group": "P4/mmm", "property": "plasma frequency and Fermi velocity", "method": {"name": "r²SCAN", "program": "The DFT code and BoltzTraP2 26.3.1", "known_error": "In our tests on 28 metals, its plasma frequencies missed the measured ones by 13% in the median and were mostly too high, most of all in the magnets Fe and FeSn, at 1.7 and 2.6 times the measured."}, "notes": ["BoltzTraP2 interpolated the bands from 660 irreducible k-points. The sums over the Fermi surface are at 300 K, without spin–orbit coupling. The plasma frequency is Drude's, unscreened. All electrons are taken to have one mean free path λ, which isn't calculated. Correlations that make electrons heavier are left out."], "structure": {"cell": {"a": 3.388, "c": 5.983}, "sites": [["Ta", "1a", 0, 0, 0], ["Nb", "2h", 0.5, 0.5, 0.2603], ["Ga", "1b", 0, 0, 0.5]], "relaxed_in": "r²SCAN", "starting_structure": "a calculated one from the Alexandria database"}, "values": {"plasma_frequency_eV": 3.61, "rms_fermi_velocity_1e5_m_per_s": 4.6, "resistivity_times_mean_free_path_1e-16_ohm_m2": 18.4, "lowest_plasma_frequency_eV": 3.48, "highest_plasma_frequency_eV": 3.87, "resistivity_times_mean_free_path_along_best_axis_1e-16_ohm_m2": 16.3, "resistivity_times_mean_free_path_along_worst_axis_1e-16_ohm_m2": 19.7}, "ground_state": {"method": "r²SCAN", "program": "dft", "energy_above_hull_meV_per_atom": 47, "magnetic_order": "none"}, "notes_on_the_results": {"notes": ["The plasma frequency is 3.48 eV in the ab plane and 3.87 along c, with a root mean square of 3.61. On their own k-mesh, these sums have 0.41 states per eV and atom at the Fermi level.", "The resistivity times λ is 19.7 × 10⁻¹⁶ Ω m² in the ab plane and 16.3 along c, with a harmonic mean of 18.4."]}, "run_times": {"this_property": ["r²SCAN single point with band energies, 5 runs (4 atoms, 640 k-points): from 8 s (bands at 108 k-points) to 12 s (bands at 660 k-points) on 4 vCPUs (AMD EPYC), summing to 49 s.", "BoltzTraP2, band interpolation and Boltzmann transport, 3 runs (4 atoms, 5 bands): from 4 s (108 irreducible k-points) to 8 s (660 irreducible k-points) on 4 vCPUs (AMD EPYC), summing to 18 s.", "Together these used 4.5 vCPU-minutes."]}}